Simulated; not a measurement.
{"formula": "Ta5W4Ir", "space_group": "P4/mmm", "property": "orbital make-up of the electronic states", "method": {"name": "r²SCAN, with Löwdin's projections of the states", "program": "our DFT code", "known_error": "In our tests on 61 crystals, our DFT code and VASP agreed within 0.05 eV on a centre and 1 point on a share nine times in ten, but another choice of orbitals often changes a share by 10 to 60% of itself, and typically moves a centre by 0.1 eV, or by 0.3 for an early metal's d and 0.7 for a metal's p."}, "notes": ["Our DFT code projects the states on free atoms' orbitals, made orthogonal by Löwdin's method, and our own script averages over energy, so counts and shares are approximate.", "A shell's centre is the mean energy of the middle 80% of its filled states, over all its element's atoms, and its marks are the means around their 10% and 90% points. Its count includes its share of the bonds, so a formally empty shell has one too.", "Energies are from the Fermi level, and states are counted down to −12 eV, or −17 for Ta 5d and W 5d. A shell may have gaps between its marks, so its centre is a mean and needn't be a level. Weight in a distant band can pull a mark far out, and the centre too.", "Densities of states are of both spins, and are converged to about 5%, except beside narrow peaks and in dips. Those at the Fermi level are averaged over about 0.1 eV, so beside a steep edge they take in its tail.", "The rest of the states lies in shells that aren't named, such as most elements' outer s, or in no orbital, as between the atoms. Most metals' empty p shells aren't projected on, so their neighbours' counts and shares take in part of that weight.", "These states are calculated without spin–orbit coupling, which would split Ir 5d, Ta 5d and W 5d."], "structure": {"cell": {"a": 3.23, "c": 15.999}, "sites": [["Ta", "1a", 0, 0, 0], ["Ta", "2g", 0, 0, 0.2023], ["Ta", "2g", 0, 0, 0.4007], ["W", "2h", 0.5, 0.5, 0.1007], ["W", "2h", 0.5, 0.5, 0.3034], ["Ir", "1d", 0.5, 0.5, 0.5]], "relaxed_in": "r²SCAN", "starting_structure": "a calculated one from the Alexandria database"}, "values": {"filled_shells": {"Ta 5d": {"electrons_per_atom": 4.0, "centre_eV": -2.56, "lower_mark_eV": -5.0, "upper_mark_eV": -0.7}, "W 5d": {"electrons_per_atom": 5.0, "centre_eV": -2.2, "lower_mark_eV": -4.4, "upper_mark_eV": -0.6}, "Ir 5d": {"electrons_per_atom": 7.9, "centre_eV": -3.89, "lower_mark_eV": -5.7, "upper_mark_eV": -1.4}}, "states_at_the_fermi_level_per_eV_per_atom": 0.51, "mean_states_per_eV_per_atom_in_ranges_from_the_fermi_level": {"−1.5 to 0 eV": 1.0, "−0.3 to 0 eV": 0.6, "0 to 0.3 eV": 0.46, "0 to 1.5 eV": 0.54}, "shares_at_the_fermi_level_percent": {"W 5d": 40, "Ta 5d": 33, "Ir 5d": 10, "the rest": 18}, "states_at_the_fermi_level_per_eV_per_atom_of_its_element": {"Ta 5d": 0.34, "W 5d": 0.51, "Ir 5d": 0.51}}, "ground_state": {"method": "r²SCAN", "program": "our DFT code", "energy_above_hull_meV_per_atom": 73, "magnetic_order": "none"}, "notes_on_the_results": {"notes": ["Within 1.5 eV of the Fermi level the density of states, per eV and atom and averaged over about 0.1 eV, is highest (1.26) at −1.10 eV. It stays above half of that from −2.78 to −0.23 eV, which reaches beyond those 1.5 eV. Within 1.5 eV of the Fermi level it is lowest (0.32) at +1.35 eV."]}, "run_times": {"this_property": ["Our DFT code, r²SCAN single point with density of states (10 atoms, 363 k-points, 2,000-point k-mesh for the density of states): 21 s on 16 vCPUs (AMD EPYC)."]}}